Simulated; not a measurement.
{"material": "amorphous Si₅₇Ca₄₃ oxide", "family": "silicate glasses and oxynitrides", "design": {"base": "Si", "second": "Ca", "second_percent": 43, "third": null, "third_percent": 0, "fourth": null, "fourth_percent": 0, "nitrogen": 0}, "nominal_atomic_percent": {"Ca": 16.73, "O": 61.09, "Si": 22.18}, "method": "One cell of this glass, which learned potentials quenched from the melt and DFT then relaxed. One cell's values scatter about the glass's. Springs kept the hot anions from pairing. So fast a quench leaves more disorder than a real glass has, and the composition may really crystallise or unmix. VASP then calculated the cells in r²SCAN+rVV10 at one k-point, without spin. A cell counts as relaxed if no force is over 0.15 eV/Å. A learned potential proposes how the ions follow a strain or a field, and directions in which it slides are pinned. That can leave one cell's modulus a fifth too high. The moduli are Voigt's averages, an upper bound. Neighbours are counted within 1.32 times the cation's usual distance to its three nearest anions, and their means are over the cations. The mean bond length averages each kind of bond's median. The formation energy is from the elements' crystals and molecules, whose runs had their own cutoff and k-meshes, with no correction. The electrons' responses are plain r²SCAN's. The spectrum is of independent electrons on a finer mesh, with the empty bands raised by HSE06's shift. Tauc's line is fitted where α is 30,000 to 200,000 per cm, and no gap is given where it ends well below the cells' lowest transitions. The index is at 633 nm, from ε∞ in a finite field, with that spectrum's dispersion.", "check_against_measurements": {"summary": "Against measurements on dense films and bulk glasses of oxides and oxynitrides, this method's mean error, and its root-mean-square error in a change, were: density 1% low and 5% (45 cases); Young's modulus 18% low and 21% (29 cases); index 1% high and 3% (34 cases); dielectric constant κ 3% low and 37% (76 cases); Tauc gap 13% low and 23% (31 cases, and 1 with no value). Over amorphous materials of all sorts, they were 1% high and 2% for 50 bond lengths, and 1% high and 13% for 53 coordination numbers. No formation energy or thermal conductivity was compared.", "properties": {"density": {"bar": "met", "least_change_taken_as_resolved": "12%"}, "Young's modulus": {"bar": "missed, with an error in a change of 21% (23% among films), against a bar of 11% and 64% for predicting no change", "least_change_taken_as_resolved": "26%"}, "refractive index": {"bar": "missed, with an error in a change of 4.1% among films, against a bar of 3.5% and 19% for predicting no change", "least_change_taken_as_resolved": "7%"}, "dielectric constant κ": {"bar": "missed, with an error in a change of 37% (45% among films), against a bar of 15% and 90% for predicting no change", "least_change_taken_as_resolved": "57%"}, "Tauc gap": {"bar": "missed, with an error in a change of 23%, against a bar of 9% and 39% for predicting no change", "least_change_taken_as_resolved": "26%"}, "mean bond length": {"bar": "missed, with an error in a change of 2.7% among films, against a bar of 2% and 22% for predicting no change", "least_change_taken_as_resolved": "4%"}, "mean coordination number": {"bar": "missed, with an error in a change of 13% (15% among films), against a bar of 10% and 69% for predicting no change", "least_change_taken_as_resolved": "17%"}}}, "atoms_in_the_cell": {"Ca": 17, "O": 61, "Si": 22}, "density_g_per_cm3": 2.804, "youngs_modulus_gpa": 71.186, "mean_coordination": 4.949, "mean_bond_length_angstrom": 2.044, "formation_energy_ev_per_atom": -3.169, "static_dielectric_constant": 7.793, "refractive_index": 1.632, "tauc_gap_ev": 6.321, "bulk_modulus_gpa": 55.443, "shear_modulus_gpa": 27.677, "electronic_dielectric_constant": 2.621, "hse06_gap_between_levels_at_gamma_ev": 5.602, "failures": [], "structure_from_the_learned_potential": {"cubic_cell_side_angstrom": 11.085, "positions_angstrom": {"Ca": [[9.777, 8.243, 3.316], [1.423, 3.875, 0.966], [4.426, 4.127, 5.244], [3.979, 4.175, 9.558], [4.478, 1.971, 1.737], [0.334, 10.11, 0.358], [3.343, 9.503, 9.678], [0.314, 5.051, 3.63], [3.15, 9.951, 2.231], [4.566, 6.491, 1.964], [0.566, 6.92, 0.254], [7.435, 0.537, 9.514], [8.637, 9.141, 6.545], [2.707, 0.724, 6.651], [3.017, 7.647, 5.645], [8.62, 5.64, 5.7], [10.936, 1.019, 4.095]], "O": [[8.366, 3.809, 1.832], [8.483, 8.675, 9.655], [3.057, 2.493, 10.948], [5.985, 8.398, 3.219], [2.442, 5.275, 5.49], [9.086, 1.808, 10.447], [0.832, 2.85, 2.894], [7.276, 4.44, 9.381], [4.549, 1.841, 5.626], [5.582, 10.817, 4.219], [5.541, 10.469, 1.709], [10.306, 9.738, 5.059], [10.96, 6.302, 9.045], [6.991, 8.525, 0.74], [10.843, 5.264, 5.85], [9.763, 8.237, 0.869], [8.596, 10.527, 0.503], [5.69, 6.004, 4.261], [8.376, 6.991, 7.578], [1.754, 1.982, 5.079], [7.704, 3.54, 6.888], [3.26, 7.917, 3.38], [0.693, 7.279, 3.878], [10.586, 5.207, 1.282], [5.615, 10.235, 10.17], [9.608, 1.799, 5.94], [1.391, 8.562, 1.652], [7.145, 1.143, 5.702], [10.869, 8.662, 7.325], [2.68, 0.708, 8.898], [1.922, 9.609, 5.76], [6.192, 2.152, 8.709], [0.329, 0.14, 6.826], [2.092, 6.022, 1.972], [9.068, 5.994, 3.149], [3.925, 8.607, 7.753], [5.35, 8.194, 5.708], [1.328, 4.344, 7.811], [5.405, 5.111, 0.142], [8.896, 0.006, 7.77], [7.922, 10.145, 3.003], [3.406, 3.432, 3.212], [10.458, 10.597, 2.358], [5.209, 10.678, 6.733], [1.989, 5.247, 10.201], [1.163, 8.491, 9.584], [8.861, 1.439, 2.623], [4.319, 8.438, 0.591], [0.642, 1.405, 10.609], [6.671, 8.878, 7.877], [7.829, 7.702, 4.934], [6.339, 2.269, 2.734], [2.76, 0.944, 2.864], [6.535, 6.876, 9.65], [1.544, 6.858, 7.26], [8.188, 3.268, 4.387], [5.237, 4.368, 7.6], [10.953, 3.814, 10.045], [8.035, 5.882, 0.481], [2.513, 10.916, 0.24], [10.624, 2.063, 8.288]], "Si": [[5.615, 9.362, 0.402], [6.307, 9.978, 3.069], [6.548, 3.593, 8.159], [2.262, 2.328, 3.58], [2.305, 1.149, 10.385], [6.281, 7.46, 4.55], [8.108, 2.424, 5.775], [10.466, 2.247, 9.891], [0.758, 4.894, 9.226], [5.597, 0.677, 5.558], [8.474, 8.86, 0.186], [9.02, 5.288, 1.686], [1.841, 7.44, 2.763], [7.827, 2.714, 2.84], [10.076, 0.945, 7.297], [5.263, 9.08, 7.086], [0.396, 9.706, 6.155], [6.814, 5.497, 10.53], [1.217, 5.366, 6.511], [0.592, 7.647, 8.342], [8.957, 11.019, 2.048], [7.524, 7.702, 8.701]]}}, "structure_relaxed_by_dft": {"cubic_cell_side_angstrom": 11.045, "positions_angstrom": {"Ca": [[9.753, 8.233, 3.306], [1.438, 3.879, 0.987], [4.424, 4.121, 5.218], [3.956, 4.209, 9.535], [4.442, 1.955, 1.725], [0.349, 10.077, 0.354], [3.318, 9.469, 9.639], [0.294, 5.035, 3.619], [3.15, 9.917, 2.255], [4.563, 6.456, 1.967], [0.576, 6.904, 0.266], [7.405, 0.518, 9.477], [8.611, 9.122, 6.51], [2.714, 0.741, 6.632], [3.011, 7.606, 5.642], [8.57, 5.619, 5.643], [10.909, 1.019, 4.062]], "O": [[8.285, 3.824, 1.808], [8.473, 8.603, 9.609], [3.04, 2.507, 10.901], [5.96, 8.361, 3.182], [2.435, 5.242, 5.469], [9.03, 1.801, 10.453], [0.823, 2.851, 2.89], [7.247, 4.394, 9.359], [4.543, 1.849, 5.588], [5.554, 10.761, 4.202], [5.519, 10.434, 1.679], [10.277, 9.749, 5.03], [10.892, 6.279, 9.021], [6.963, 8.478, 0.727], [10.79, 5.223, 5.83], [9.738, 8.198, 0.882], [8.566, 10.474, 0.475], [5.713, 5.967, 4.255], [8.355, 6.949, 7.52], [1.744, 2.021, 5.093], [7.674, 3.523, 6.859], [3.264, 7.878, 3.391], [0.69, 7.257, 3.892], [10.549, 5.186, 1.282], [5.593, 10.176, 10.103], [9.589, 1.795, 5.915], [1.394, 8.537, 1.666], [7.134, 1.114, 5.675], [10.828, 8.635, 7.281], [2.665, 0.697, 8.865], [1.941, 9.582, 5.732], [6.172, 2.108, 8.64], [0.355, 0.147, 6.824], [2.082, 5.996, 1.98], [9.028, 5.984, 3.143], [3.91, 8.536, 7.737], [5.333, 8.168, 5.678], [1.316, 4.315, 7.798], [5.384, 5.09, 0.158], [8.881, 0.003, 7.756], [7.899, 10.121, 2.974], [3.404, 3.43, 3.19], [10.431, 10.573, 2.331], [5.169, 10.637, 6.712], [1.973, 5.255, 10.174], [1.142, 8.469, 9.551], [8.839, 1.455, 2.588], [4.291, 8.39, 0.587], [0.633, 1.38, 10.583], [6.659, 8.844, 7.841], [7.818, 7.715, 4.897], [6.305, 2.231, 2.72], [2.735, 0.938, 2.893], [6.493, 6.83, 9.586], [1.524, 6.82, 7.237], [8.151, 3.258, 4.362], [5.211, 4.358, 7.577], [10.916, 3.796, 10.044], [8.018, 5.891, 0.459], [2.531, 10.892, 0.26], [10.568, 2.073, 8.283]], "Si": [[5.587, 9.313, 0.383], [6.285, 9.946, 3.041], [6.518, 3.565, 8.125], [2.255, 2.34, 3.589], [2.297, 1.154, 10.352], [6.271, 7.445, 4.524], [8.083, 2.408, 5.748], [10.413, 2.236, 9.891], [0.738, 4.875, 9.209], [5.577, 0.669, 5.536], [8.45, 8.804, 0.175], [8.981, 5.284, 1.673], [1.841, 7.412, 2.776], [7.787, 2.711, 2.817], [10.057, 0.953, 7.278], [5.242, 9.039, 7.067], [0.412, 9.685, 6.126], [6.79, 5.473, 10.492], [1.206, 5.323, 6.489], [0.568, 7.617, 8.311], [8.931, 10.995, 2.01], [7.5, 7.652, 8.649]]}}, "run_times": ["melt and quench on the learned potential PET-MAD-S 1.6 (with VASP's single points, to correct its pressure), 6 runs (98 to 100 atoms): 4,605 to 5,032 s each on 4 vCPUs (AMD EPYC).", "r²SCAN+rVV10 relaxation in VASP, 6 runs (98 to 100 atoms): 314 to 1,142 s each on 16 vCPUs (AMD EPYC, Intel Xeon).", "r²SCAN response to a field in VASP, 4 runs (98 to 100 atoms): 1,218 to 1,735 s each on 16 vCPUs (AMD EPYC).", "r²SCAN response to a field in VASP (again, by damped steps, as the Born charges had missed their sum rule) (100 atoms): 3,008 s on 16 vCPUs (AMD EPYC).", "r²SCAN+rVV10 force constants in VASP, 4 runs (98 to 100 atoms): 497 to 695 s each on 16 vCPUs (AMD EPYC).", "r²SCAN+rVV10 elastic constants in VASP, 6 runs (98 to 100 atoms): 718 to 1,136 s each on 16 vCPUs (AMD EPYC, Intel Xeon).", "HSE06 levels in VASP, 4 runs (98 to 100 atoms): 160 to 271 s each on 16 vCPUs (AMD EPYC, Intel Xeon).", "r²SCAN optical spectrum in VASP, 4 runs (98 to 100 atoms): 500 to 655 s each on 16 vCPUs (AMD EPYC)."]}